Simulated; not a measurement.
{"series": "A free film of polar orthorhombic (Pca2₁) Hf0.5Zr0.5O2 with (001) faces, in a 1×2 cell, at its crystal's own lattice, with 1 × (O²⁻ added on the polarisation's positive face and O²⁻ taken off on its negative one) in the cell", "what_changes": "the thickness", "about": "These values are gathered from the members' own records, and the series may have further members that aren't given here. A pair of members is compared in the methods that have both. The methods disagree on it if two put it in opposite orders, each by more than any stated margin, and it's otherwise too close to tell if one is within that margin. Signs are counted likewise. A percentage is null where the mean size is within the margin. Agreement between methods doesn't show that they're right.", "quantities": [{"quantity": "the mean surface energy of its two faces, in J/m²", "methods_and_checks": ["Single points, in VASP unless another code is named, on r²SCAN+rVV10 structures that the learned potential PET-MAD searched, at 0 K with static nuclei. One-shot HSE06 is HSE06's energy and levels on r²SCAN+rVV10's orbitals, without self-consistency. It hasn't been checked against measurements. A search with twice the effort, from another seed, found a lower form, by over 0.02 J/m², in 3 of 34 films with an ending or moved ions that keep their phase. The largest gain was 0.09 J/m², or 8% of their mean surface energy. The records give the forms so found, but a film with no such start may have missed as much."], "members": [{"member": "2 layers", "note": "It has left its phase, as it was cut."}, {"member": "3 layers", "note": "A film that we count as having left this phase is 0.49 J/m² lower in r²SCAN+rVV10. Any faces with which it leaves its phase are passed over, so its faces needn't be those that it has at other thicknesses. The bare film that its change counts from is only metastable, 0.79 J/m² over one that has left the phase, in r²SCAN+rVV10.", "r²SCAN+rVV10": 2.248, "r²SCAN": 1.992, "PBEsol": 1.868, "LDA": 2.132, "one-shot HSE06": 1.848, "HSE06": 1.843}, {"member": "4 layers", "note": "A film that we count as having left this phase is 0.36 J/m² lower in r²SCAN+rVV10. Any faces with which it leaves its phase are passed over, so its faces needn't be those that it has at other thicknesses.", "r²SCAN+rVV10": 2.182, "r²SCAN": 1.93, "PBEsol": 1.817, "LDA": 2.078, "one-shot HSE06": 1.792, "HSE06": 1.789}, {"member": "6 layers", "note": "A film that we count as having left this phase is 0.16 J/m² lower in r²SCAN+rVV10. Any faces with which it leaves its phase are passed over, so its faces needn't be those that it has at other thicknesses.", "r²SCAN+rVV10": 2.205, "r²SCAN": 1.933, "PBEsol": 1.824, "LDA": 2.12, "one-shot HSE06": 1.778, "HSE06": 1.774}, {"member": "8 layers", "r²SCAN+rVV10": 2.214, "r²SCAN": 1.94, "PBEsol": 1.832, "LDA": 2.132, "one-shot HSE06": 1.789}, {"member": "12 layers", "note": "The bare film that its change counts from is only metastable, 0.99 J/m² over one that has left the phase, in r²SCAN+rVV10.", "r²SCAN+rVV10": 2.217, "r²SCAN": 1.946, "PBEsol": 1.834, "LDA": 2.133, "one-shot HSE06": 1.797}], "agreement": {"margin": 0.02, "all methods": {"on_each_member's_sign": {"agree": 5, "disagree": 0}, "on_each_pair's_order": {"agree": 1, "disagree": 0, "too_close_to_tell": 9}}, "r²SCAN against r²SCAN+rVV10": {"on_each_member's_sign": {"agree": 5, "disagree": 0}, "on_each_pair's_order": {"agree": 4, "disagree": 0, "too_close_to_tell": 6}, "mean_difference": -0.265, "mean_absolute_difference_as_percent_of_the_mean_size": 12.0, "mean_absolute_difference_in_changes_between_members_as_percent_of_their_mean_size": 41.7}, "PBEsol against r²SCAN+rVV10": {"on_each_member's_sign": {"agree": 5, "disagree": 0}, "on_each_pair's_order": {"agree": 4, "disagree": 0, "too_close_to_tell": 6}, "mean_difference": -0.378, "mean_absolute_difference_as_percent_of_the_mean_size": 17.1, "mean_absolute_difference_in_changes_between_members_as_percent_of_their_mean_size": 26.4}, "LDA against r²SCAN+rVV10": {"on_each_member's_sign": {"agree": 5, "disagree": 0}, "on_each_pair's_order": {"agree": 4, "disagree": 0, "too_close_to_tell": 6}, "mean_difference": -0.0942, "mean_absolute_difference_as_percent_of_the_mean_size": 4.3, "mean_absolute_difference_in_changes_between_members_as_percent_of_their_mean_size": 61.1}, "one-shot HSE06 against r²SCAN+rVV10": {"on_each_member's_sign": {"agree": 5, "disagree": 0}, "on_each_pair's_order": {"agree": 4, "disagree": 0, "too_close_to_tell": 6}, "mean_difference": -0.412, "mean_absolute_difference_as_percent_of_the_mean_size": 18.6, "mean_absolute_difference_in_changes_between_members_as_percent_of_their_mean_size": 68.7}, "HSE06 against r²SCAN+rVV10": {"on_each_member's_sign": {"agree": 3, "disagree": 0}, "on_each_pair's_order": {"agree": 2, "disagree": 0, "too_close_to_tell": 1}, "mean_difference": -0.41, "mean_absolute_difference_as_percent_of_the_mean_size": 18.5, "mean_absolute_difference_in_changes_between_members_as_percent_of_their_mean_size": 57.6}}}, {"quantity": "the film's energy over the compound's usual crystal, in meV per cation", "methods_and_checks": ["Single points, in VASP unless another code is named, on r²SCAN+rVV10 structures that the learned potential PET-MAD searched, at 0 K with static nuclei. One-shot HSE06 is HSE06's energy and levels on r²SCAN+rVV10's orbitals, without self-consistency. It hasn't been checked against measurements. A search with twice the effort, from another seed, found a lower form, by over 0.02 J/m², in 3 of 34 films with an ending or moved ions that keep their phase. The largest gain was 0.09 J/m², or 8% of their mean surface energy. The records give the forms so found, but a film with no such start may have missed as much."], "members": [{"member": "2 layers", "note": "It has left its phase, as it was cut.", "r²SCAN+rVV10": 1246.4, "r²SCAN": 1068.3, "PBEsol": 991.3, "LDA": 1180.0, "one-shot HSE06": 957.6, "HSE06": 956.3}, {"member": "3 layers", "note": "A film that we count as having left this phase is 0.49 J/m² lower in r²SCAN+rVV10. Any faces with which it leaves its phase are passed over, so its faces needn't be those that it has at other thicknesses. The bare film that its change counts from is only metastable, 0.79 J/m² over one that has left the phase, in r²SCAN+rVV10.", "r²SCAN+rVV10": 1276.0, "r²SCAN": 1151.5, "PBEsol": 1083.3, "LDA": 1217.1, "one-shot HSE06": 1083.3, "HSE06": 1081.3}, {"member": "4 layers", "note": "A film that we count as having left this phase is 0.36 J/m² lower in r²SCAN+rVV10. Any faces with which it leaves its phase are passed over, so its faces needn't be those that it has at other thicknesses.", "r²SCAN+rVV10": 939.7, "r²SCAN": 851.9, "PBEsol": 805.5, "LDA": 901.4, "one-shot HSE06": 806.4, "HSE06": 805.4}, {"member": "6 layers", "note": "A film that we count as having left this phase is 0.16 J/m² lower in r²SCAN+rVV10. Any faces with which it leaves its phase are passed over, so its faces needn't be those that it has at other thicknesses.", "r²SCAN+rVV10": 646.0, "r²SCAN": 587.2, "PBEsol": 557.4, "LDA": 626.9, "one-shot HSE06": 555.9, "HSE06": 555.1}, {"member": "8 layers", "r²SCAN+rVV10": 496.0, "r²SCAN": 455.7, "PBEsol": 433.7, "LDA": 483.8, "one-shot HSE06": 435.8}, {"member": "12 layers", "note": "The bare film that its change counts from is only metastable, 0.99 J/m² over one that has left the phase, in r²SCAN+rVV10.", "r²SCAN+rVV10": 344.3, "r²SCAN": 323.0, "PBEsol": 308.1, "LDA": 337.3, "one-shot HSE06": 314.0}], "agreement": {"margin": 3.0, "all methods": {"on_each_member's_sign": {"agree": 6, "disagree": 0}, "on_each_pair's_order": {"agree": 15, "disagree": 0}}, "r²SCAN against r²SCAN+rVV10": {"on_each_member's_sign": {"agree": 6, "disagree": 0}, "on_each_pair's_order": {"agree": 15, "disagree": 0}, "mean_difference": -85.1, "mean_absolute_difference_as_percent_of_the_mean_size": 10.3, "mean_absolute_difference_in_changes_between_members_as_percent_of_their_mean_size": 14.8}, "PBEsol against r²SCAN+rVV10": {"on_each_member's_sign": {"agree": 6, "disagree": 0}, "on_each_pair's_order": {"agree": 15, "disagree": 0}, "mean_difference": -128.0, "mean_absolute_difference_as_percent_of_the_mean_size": 15.5, "mean_absolute_difference_in_changes_between_members_as_percent_of_their_mean_size": 21.3}, "LDA against r²SCAN+rVV10": {"on_each_member's_sign": {"agree": 6, "disagree": 0}, "on_each_pair's_order": {"agree": 15, "disagree": 0}, "mean_difference": -33.7, "mean_absolute_difference_as_percent_of_the_mean_size": 4.1, "mean_absolute_difference_in_changes_between_members_as_percent_of_their_mean_size": 6.3}, "one-shot HSE06 against r²SCAN+rVV10": {"on_each_member's_sign": {"agree": 6, "disagree": 0}, "on_each_pair's_order": {"agree": 15, "disagree": 0}, "mean_difference": -133.0, "mean_absolute_difference_as_percent_of_the_mean_size": 16.1, "mean_absolute_difference_in_changes_between_members_as_percent_of_their_mean_size": 24.1}, "HSE06 against r²SCAN+rVV10": {"on_each_member's_sign": {"agree": 4, "disagree": 0}, "on_each_pair's_order": {"agree": 6, "disagree": 0}, "mean_difference": -178.0, "mean_absolute_difference_as_percent_of_the_mean_size": 17.3, "mean_absolute_difference_in_changes_between_members_as_percent_of_their_mean_size": 30.0}}}, {"quantity": "the film's gap, in eV", "methods_and_checks": ["Single points, in VASP unless another code is named, on r²SCAN+rVV10 structures that the learned potential PET-MAD searched, at 0 K with static nuclei. One-shot HSE06 is HSE06's energy and levels on r²SCAN+rVV10's orbitals, without self-consistency. The crystals' ionisation energies in HSE06, one-shot or self-consistent, against 9 from photoemission on oxides and GaN: 7% off on average (our mark is 10%), and 3 are too large in size; the changes between them are 71% off (mark 50%), and 24 of 27 go the right way. This missed our marks. A search with twice the effort, from another seed, found a lower form, by over 0.02 J/m², in 3 of 34 films with an ending or moved ions that keep their phase. The largest gain was 0.09 J/m², or 8% of their mean surface energy. The records give the forms so found, but a film with no such start may have missed as much. One-shot gaps are wider than self-consistent ones by 10% in TiO2, 32% in CeO2, and within 5% of them in our other compounds that had both."], "members": [{"member": "2 layers", "note": "It has left its phase, as it was cut.", "r²SCAN+rVV10": 4.34, "one-shot HSE06": 5.53, "HSE06": 5.43}, {"member": "3 layers", "note": "A film that we count as having left this phase is 0.49 J/m² lower in r²SCAN+rVV10. Any faces with which it leaves its phase are passed over, so its faces needn't be those that it has at other thicknesses. The bare film that its change counts from is only metastable, 0.79 J/m² over one that has left the phase, in r²SCAN+rVV10.", "r²SCAN+rVV10": 3.34, "one-shot HSE06": 4.55, "HSE06": 4.41}, {"member": "4 layers", "note": "A film that we count as having left this phase is 0.36 J/m² lower in r²SCAN+rVV10. Any faces with which it leaves its phase are passed over, so its faces needn't be those that it has at other thicknesses.", "r²SCAN+rVV10": 3.48, "one-shot HSE06": 4.68, "HSE06": 4.57}, {"member": "6 layers", "note": "A film that we count as having left this phase is 0.16 J/m² lower in r²SCAN+rVV10. Any faces with which it leaves its phase are passed over, so its faces needn't be those that it has at other thicknesses.", "r²SCAN+rVV10": 3.9, "one-shot HSE06": 5.09, "HSE06": 5.0}, {"member": "8 layers", "r²SCAN+rVV10": 3.87, "one-shot HSE06": 5.07}, {"member": "12 layers", "note": "The bare film that its change counts from is only metastable, 0.99 J/m² over one that has left the phase, in r²SCAN+rVV10.", "r²SCAN+rVV10": 3.86, "one-shot HSE06": 5.03}], "agreement": {"margin": 0.05, "all methods": {"on_each_member's_sign": {"agree": 6, "disagree": 0}, "on_each_pair's_order": {"agree": 12, "disagree": 0, "too_close_to_tell": 3}}, "one-shot HSE06 against r²SCAN+rVV10": {"on_each_member's_sign": {"agree": 6, "disagree": 0}, "on_each_pair's_order": {"agree": 12, "disagree": 0, "too_close_to_tell": 3}, "mean_difference": 1.19, "mean_absolute_difference_as_percent_of_the_mean_size": 31.4, "mean_absolute_difference_in_changes_between_members_as_percent_of_their_mean_size": 3.8}, "HSE06 against r²SCAN+rVV10": {"on_each_member's_sign": {"agree": 4, "disagree": 0}, "on_each_pair's_order": {"agree": 6, "disagree": 0}, "mean_difference": 1.09, "mean_absolute_difference_as_percent_of_the_mean_size": 28.9, "mean_absolute_difference_in_changes_between_members_as_percent_of_their_mean_size": 2.6}}}, {"quantity": "the crystal's ionisation energy through the film's faces, as their mean, in eV", "methods_and_checks": ["Single points, in VASP unless another code is named, on r²SCAN+rVV10 structures that the learned potential PET-MAD searched, at 0 K with static nuclei. One-shot HSE06 is HSE06's energy and levels on r²SCAN+rVV10's orbitals, without self-consistency. The crystals' ionisation energies in HSE06, one-shot or self-consistent, against 9 from photoemission on oxides and GaN: 7% off on average (our mark is 10%), and 3 are too large in size; the changes between them are 71% off (mark 50%), and 24 of 27 go the right way. This missed our marks. A search with twice the effort, from another seed, found a lower form, by over 0.02 J/m², in 3 of 34 films with an ending or moved ions that keep their phase. The largest gain was 0.09 J/m², or 8% of their mean surface energy. The records give the forms so found, but a film with no such start may have missed as much. One-shot gaps are wider than self-consistent ones by 10% in TiO2, 32% in CeO2, and within 5% of them in our other compounds that had both."], "members": [{"member": "2 layers", "note": "It has left its phase, as it was cut."}, {"member": "3 layers", "note": "A film that we count as having left this phase is 0.49 J/m² lower in r²SCAN+rVV10. Any faces with which it leaves its phase are passed over, so its faces needn't be those that it has at other thicknesses. The bare film that its change counts from is only metastable, 0.79 J/m² over one that has left the phase, in r²SCAN+rVV10.", "r²SCAN+rVV10": 8.13, "one-shot HSE06": 8.88, "HSE06": 8.9}, {"member": "4 layers", "note": "A film that we count as having left this phase is 0.36 J/m² lower in r²SCAN+rVV10. Any faces with which it leaves its phase are passed over, so its faces needn't be those that it has at other thicknesses.", "r²SCAN+rVV10": 7.83, "one-shot HSE06": 8.58, "HSE06": 8.57}, {"member": "6 layers", "note": "A film that we count as having left this phase is 0.16 J/m² lower in r²SCAN+rVV10. Any faces with which it leaves its phase are passed over, so its faces needn't be those that it has at other thicknesses.", "r²SCAN+rVV10": 7.81, "one-shot HSE06": 8.56, "HSE06": 8.56}, {"member": "8 layers", "r²SCAN+rVV10": 7.76, "one-shot HSE06": 8.51}, {"member": "12 layers", "note": "The bare film that its change counts from is only metastable, 0.99 J/m² over one that has left the phase, in r²SCAN+rVV10.", "r²SCAN+rVV10": 7.67, "one-shot HSE06": 8.42}], "agreement": {"margin": 0.05, "all methods": {"on_each_member's_sign": {"agree": 5, "disagree": 0}, "on_each_pair's_order": {"agree": 8, "disagree": 0, "too_close_to_tell": 2}}, "one-shot HSE06 against r²SCAN+rVV10": {"on_each_member's_sign": {"agree": 5, "disagree": 0}, "on_each_pair's_order": {"agree": 8, "disagree": 0, "too_close_to_tell": 2}, "mean_difference": 0.75, "mean_absolute_difference_as_percent_of_the_mean_size": 9.6, "mean_absolute_difference_in_changes_between_members_as_percent_of_their_mean_size": 0.0}, "HSE06 against r²SCAN+rVV10": {"on_each_member's_sign": {"agree": 3, "disagree": 0}, "on_each_pair's_order": {"agree": 2, "disagree": 0, "too_close_to_tell": 1}, "mean_difference": 0.753, "mean_absolute_difference_as_percent_of_the_mean_size": 9.5, "mean_absolute_difference_in_changes_between_members_as_percent_of_their_mean_size": 9.4}}}, {"quantity": "the mean surface stress, in N/m", "methods_and_checks": ["Single points, in VASP unless another code is named, on r²SCAN+rVV10 structures that the learned potential PET-MAD searched, at 0 K with static nuclei. One-shot HSE06 is HSE06's energy and levels on r²SCAN+rVV10's orbitals, without self-consistency. It hasn't been checked against measurements. A search with twice the effort, from another seed, found a lower form, by over 0.02 J/m², in 3 of 34 films with an ending or moved ions that keep their phase. The largest gain was 0.09 J/m², or 8% of their mean surface energy. The records give the forms so found, but a film with no such start may have missed as much."], "members": [{"member": "2 layers", "note": "It has left its phase, as it was cut."}, {"member": "3 layers", "note": "A film that we count as having left this phase is 0.49 J/m² lower in r²SCAN+rVV10. Any faces with which it leaves its phase are passed over, so its faces needn't be those that it has at other thicknesses. The bare film that its change counts from is only metastable, 0.79 J/m² over one that has left the phase, in r²SCAN+rVV10.", "r²SCAN+rVV10": 0.34}, {"member": "4 layers", "note": "A film that we count as having left this phase is 0.36 J/m² lower in r²SCAN+rVV10. Any faces with which it leaves its phase are passed over, so its faces needn't be those that it has at other thicknesses.", "r²SCAN+rVV10": 0.5}, {"member": "6 layers", "note": "A film that we count as having left this phase is 0.16 J/m² lower in r²SCAN+rVV10. Any faces with which it leaves its phase are passed over, so its faces needn't be those that it has at other thicknesses.", "r²SCAN+rVV10": 0.81}, {"member": "8 layers", "r²SCAN+rVV10": 1.08}, {"member": "12 layers", "note": "The bare film that its change counts from is only metastable, 0.99 J/m² over one that has left the phase, in r²SCAN+rVV10.", "r²SCAN+rVV10": 1.19}]}, {"quantity": "the vacuum's level beside the polarisation's negative face, over that beside its positive one, in eV", "methods_and_checks": ["Single points, in VASP unless another code is named, on r²SCAN+rVV10 structures that the learned potential PET-MAD searched, at 0 K with static nuclei. One-shot HSE06 is HSE06's energy and levels on r²SCAN+rVV10's orbitals, without self-consistency. It hasn't been checked against measurements. A search with twice the effort, from another seed, found a lower form, by over 0.02 J/m², in 3 of 34 films with an ending or moved ions that keep their phase. The largest gain was 0.09 J/m², or 8% of their mean surface energy. The records give the forms so found, but a film with no such start may have missed as much."], "members": [{"member": "2 layers", "note": "It has left its phase, as it was cut.", "r²SCAN+rVV10": 0.0, "r²SCAN": 0.0, "PBEsol": 0.0, "LDA": 0.0}, {"member": "3 layers", "note": "A film that we count as having left this phase is 0.49 J/m² lower in r²SCAN+rVV10. Any faces with which it leaves its phase are passed over, so its faces needn't be those that it has at other thicknesses. The bare film that its change counts from is only metastable, 0.79 J/m² over one that has left the phase, in r²SCAN+rVV10.", "r²SCAN+rVV10": -0.75, "r²SCAN": -0.76, "PBEsol": -0.69, "LDA": -0.68}, {"member": "4 layers", "note": "A film that we count as having left this phase is 0.36 J/m² lower in r²SCAN+rVV10. Any faces with which it leaves its phase are passed over, so its faces needn't be those that it has at other thicknesses.", "r²SCAN+rVV10": 0.27, "r²SCAN": 0.27, "PBEsol": 0.24, "LDA": 0.26}, {"member": "6 layers", "note": "A film that we count as having left this phase is 0.16 J/m² lower in r²SCAN+rVV10. Any faces with which it leaves its phase are passed over, so its faces needn't be those that it has at other thicknesses.", "r²SCAN+rVV10": 0.64, "r²SCAN": 0.64, "PBEsol": 0.59, "LDA": 0.6}, {"member": "8 layers", "r²SCAN+rVV10": 0.49, "r²SCAN": 0.49, "PBEsol": 0.47, "LDA": 0.48}, {"member": "12 layers", "note": "The bare film that its change counts from is only metastable, 0.99 J/m² over one that has left the phase, in r²SCAN+rVV10.", "r²SCAN+rVV10": 0.2, "r²SCAN": 0.19, "PBEsol": 0.24, "LDA": 0.25}], "agreement": {"margin": 0.05, "all methods": {"on_each_member's_sign": {"agree": 5, "disagree": 0, "too_close_to_tell": 1}, "on_each_pair's_order": {"agree": 14, "disagree": 0, "too_close_to_tell": 1}}, "r²SCAN against r²SCAN+rVV10": {"on_each_member's_sign": {"agree": 5, "disagree": 0, "too_close_to_tell": 1}, "on_each_pair's_order": {"agree": 15, "disagree": 0}, "mean_difference": -0.00333, "mean_absolute_difference_as_percent_of_the_mean_size": 0.9, "mean_absolute_difference_in_changes_between_members_as_percent_of_their_mean_size": 0.9}, "PBEsol against r²SCAN+rVV10": {"on_each_member's_sign": {"agree": 5, "disagree": 0, "too_close_to_tell": 1}, "on_each_pair's_order": {"agree": 14, "disagree": 0, "too_close_to_tell": 1}, "mean_difference": 0.0, "mean_absolute_difference_as_percent_of_the_mean_size": 8.5, "mean_absolute_difference_in_changes_between_members_as_percent_of_their_mean_size": 9.2}, "LDA against r²SCAN+rVV10": {"on_each_member's_sign": {"agree": 5, "disagree": 0, "too_close_to_tell": 1}, "on_each_pair's_order": {"agree": 14, "disagree": 0, "too_close_to_tell": 1}, "mean_difference": 0.01, "mean_absolute_difference_as_percent_of_the_mean_size": 7.7, "mean_absolute_difference_in_changes_between_members_as_percent_of_their_mean_size": 8.7}}}, {"quantity": "the polar shift in the film's middle, as a percentage of the crystal's", "methods_and_checks": ["Single points, in VASP unless another code is named, on r²SCAN+rVV10 structures that the learned potential PET-MAD searched, at 0 K with static nuclei. One-shot HSE06 is HSE06's energy and levels on r²SCAN+rVV10's orbitals, without self-consistency. It hasn't been checked against measurements. A search with twice the effort, from another seed, found a lower form, by over 0.02 J/m², in 3 of 34 films with an ending or moved ions that keep their phase. The largest gain was 0.09 J/m², or 8% of their mean surface energy. The records give the forms so found, but a film with no such start may have missed as much."], "members": [{"member": "2 layers", "note": "It has left its phase, as it was cut."}, {"member": "3 layers", "note": "A film that we count as having left this phase is 0.49 J/m² lower in r²SCAN+rVV10. Any faces with which it leaves its phase are passed over, so its faces needn't be those that it has at other thicknesses. The bare film that its change counts from is only metastable, 0.79 J/m² over one that has left the phase, in r²SCAN+rVV10.", "r²SCAN+rVV10": 108.0}, {"member": "4 layers", "note": "A film that we count as having left this phase is 0.36 J/m² lower in r²SCAN+rVV10. Any faces with which it leaves its phase are passed over, so its faces needn't be those that it has at other thicknesses.", "r²SCAN+rVV10": 111.0}, {"member": "6 layers", "note": "A film that we count as having left this phase is 0.16 J/m² lower in r²SCAN+rVV10. Any faces with which it leaves its phase are passed over, so its faces needn't be those that it has at other thicknesses.", "r²SCAN+rVV10": 111.0}, {"member": "8 layers", "r²SCAN+rVV10": 110.0}, {"member": "12 layers", "note": "The bare film that its change counts from is only metastable, 0.99 J/m² over one that has left the phase, in r²SCAN+rVV10.", "r²SCAN+rVV10": 108.0}]}, {"quantity": "the energy of the change from the bare film, in eV for each pair of charges", "methods_and_checks": ["Single points, in VASP unless another code is named, on r²SCAN+rVV10 structures that the learned potential PET-MAD searched, at 0 K with static nuclei. One-shot HSE06 is HSE06's energy and levels on r²SCAN+rVV10's orbitals, without self-consistency. It hasn't been checked against measurements. A search with twice the effort, from another seed, found a lower form, by over 0.02 J/m², in 3 of 34 films with an ending or moved ions that keep their phase. The largest gain was 0.09 J/m², or 8% of their mean surface energy. The records give the forms so found, but a film with no such start may have missed as much."], "members": [{"member": "3 layers", "note": "A film that we count as having left this phase is 0.49 J/m² lower in r²SCAN+rVV10. Any faces with which it leaves its phase are passed over, so its faces needn't be those that it has at other thicknesses. The bare film that its change counts from is only metastable, 0.79 J/m² over one that has left the phase, in r²SCAN+rVV10.", "r²SCAN+rVV10": -1.963, "r²SCAN": -2.027, "PBEsol": -2.048, "LDA": -1.927, "one-shot HSE06": -2.053, "HSE06": -2.06}, {"member": "12 layers", "note": "The bare film that its change counts from is only metastable, 0.99 J/m² over one that has left the phase, in r²SCAN+rVV10.", "r²SCAN+rVV10": -5.429, "r²SCAN": -5.46, "PBEsol": -5.149, "LDA": -4.811}], "agreement": {"margin": 0.03, "all methods": {"on_each_member's_sign": {"agree": 2, "disagree": 0}, "on_each_pair's_order": {"agree": 1, "disagree": 0}}, "r²SCAN against r²SCAN+rVV10": {"on_each_member's_sign": {"agree": 2, "disagree": 0}, "on_each_pair's_order": {"agree": 1, "disagree": 0}, "mean_difference": -0.0475, "mean_absolute_difference_as_percent_of_the_mean_size": 1.3, "mean_absolute_difference_in_changes_between_members_as_percent_of_their_mean_size": 1.0}, "PBEsol against r²SCAN+rVV10": {"on_each_member's_sign": {"agree": 2, "disagree": 0}, "on_each_pair's_order": {"agree": 1, "disagree": 0}, "mean_difference": 0.0975, "mean_absolute_difference_as_percent_of_the_mean_size": 4.9, "mean_absolute_difference_in_changes_between_members_as_percent_of_their_mean_size": 10.5}, "LDA against r²SCAN+rVV10": {"on_each_member's_sign": {"agree": 2, "disagree": 0}, "on_each_pair's_order": {"agree": 1, "disagree": 0}, "mean_difference": 0.327, "mean_absolute_difference_as_percent_of_the_mean_size": 8.8, "mean_absolute_difference_in_changes_between_members_as_percent_of_their_mean_size": 16.8}}}]}